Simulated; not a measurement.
{"formula": "La2I3Cl3", "space_group": "P-6", "property": "electric field gradients and quadrupole couplings", "method": {"name": "r²SCAN+rVV10", "program": "dft", "known_error": "In our tests on 74 crystals, 83 quadrupole couplings of various elements lay typically 10% from the measured ones, and within 25% four times in five, though small ones can be far off."}, "notes": ["The gradients are for atoms at rest. Vzz is the tensor's principal value of largest size. A coupling is the size of eQVzz/h, for the isotope's tabulated quadrupole moment Q (Stone, IAEA, INDC(NDS)-0833, 2021). A site's number counts its element's sites in the structure's order.", "Spin–orbit coupling is left out, which can move the gradients at and beside I. In our tests it moved some heavy elements' by next to nothing, and Bi's in Bi₂Se₃ by over half.", "The remaining notes are on the crystal's structure and ground state.", "The gap of a halide in r²SCAN+rVV10 is typically 25 to 35% too narrow, by our tests.", "With spin–orbit coupling a gap in r²SCAN+rVV10 is usually too narrow, so it needn't be nearer the real one than the gap without."], "values": {"sites": {"La1": {"Vzz_1e21_V_per_m2": -8.37, "asymmetry": 0.0, "isotope": "139La", "quadrupole_coupling_size_MHz": 41.7, "highest_NQR_line_MHz": 8.94}, "La2": {"Vzz_1e21_V_per_m2": 0.42, "asymmetry": 0.0, "isotope": "139La", "quadrupole_coupling_size_MHz": 2.1, "highest_NQR_line_MHz": 0.451}, "I": {"Vzz_1e21_V_per_m2": 11.1, "asymmetry": 0.51, "isotope": "127I", "quadrupole_coupling_size_MHz": 184, "highest_NQR_line_MHz": 52.8}, "Cl": {"Vzz_1e21_V_per_m2": -6.04, "asymmetry": 0.19, "Vzz_axis": "at right angles to c", "isotope": "35Cl", "quadrupole_coupling_size_MHz": 11.9, "highest_NQR_line_MHz": 6.0}}}, "structure": {"cell": {"a": 8.081, "c": 4.488}, "sites": [["La", "1a", 0, 0, 0], ["La", "1d", "1/3", "2/3", 0.5], ["I", "3j", 0.0024, 0.4169, 0], ["Cl", "3k", 0.0114, 0.7662, 0.5]], "relaxed_in": "r²SCAN+rVV10", "starting_structure": "a calculated one from the Open Quantum Materials Database"}, "ground_state": {"method": "r²SCAN+rVV10", "program": "dft", "energy_above_hull_meV_per_atom": 22, "magnetic_order": "none"}, "notes_on_the_results": {"notes": ["By Löwdin's projections, Cl's p orbital along the axis of Vzz holds 1.89 electrons, and the two across it 1.78 each on average. These counts move charge from anions to cations, so they compare only between sites with like neighbours, and to about 0.03 electron. In our tests an imbalance of under 0.2 electron followed the gradient poorly."]}, "run_times": {"this_property": ["r²SCAN+rVV10 single point with electric field gradients (8 atoms, 225 k-points): 28 s on 4 vCPUs (Intel Xeon).", "r²SCAN+rVV10 single point (8 atoms, 225 k-points): 30 s on 4 vCPUs (Intel Xeon).", "Together these used 3.9 vCPU-minutes."]}}